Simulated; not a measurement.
{"formula": "POBr3", "space_group": "Pnma", "property": "band gap", "method": {"name": "HSE06, without phonons or spin–orbit coupling, but for the values that name the coupling", "program": "dft", "known_error": "In our tests on crystals of molecules or rare-gas atoms, HSE06's gap was 2 to 4.6 eV narrower than our G₀W₀'s and 3.8 narrower than one measured band gap, though 0.3 above one edge of absorption."}, "notes": ["HSE06's band edges were sought on its k-mesh, at points where the ground state's bands lie at or near their edges, and where its own levels pointed to a narrower gap. So a place that symmetry doesn't fix is usually taken from those bands, and is only rough.", "Coordinates of k are in the reciprocal axes of the conventional cell."], "values": {"band_gap_eV": 4.39, "gap_type": "indirect", "valence_top_at": "near k = (0, 0, 0.26)", "conduction_bottom_at": "Γ", "least_direct_gap_eV": 4.44, "least_direct_gap_at": "near k = (0, 0, 0.33)", "band_gap_with_spin_orbit_eV": 4.35}, "structure": {"cell": {"a": 9.135, "b": 9.71, "c": 6.143}, "sites": [["P", "4c", 0.1954, 0.25, 0.1316], ["O", "4c", 0.3406, 0.25, 0.0292], ["Br", "4c", 0.0186, 0.25, 0.8949], ["Br", "8d", 0.1574, 0.0716, 0.3389]], "relaxed_in": "r²SCAN+rVV10", "starting_structure": "a measured one from the Crystallography Open Database"}, "ground_state": {"method": "r²SCAN+rVV10", "program": "dft", "energy_above_hull_meV_per_atom": 3, "band_gap_eV": 3.51, "magnetic_order": "none"}, "notes_on_the_results": {"notes": ["At their nearest, the two edges' k-points lie 0.27 Å⁻¹ apart.", "The gap with spin–orbit coupling is HSE06's, less the 0.04 eV that the coupling takes from the gap in r²SCAN on this structure.", "The remaining notes are on the crystal's structure and ground state.", "Its volume ends 6% smaller than in the measured structure from which it began. The calculation leaves out thermal and zero-point expansion."]}, "run_times": {"this_property": ["HSE06 single point with band energies (20 atoms, 12 k-points, bands at 8 k-points): 26 s on 16 vCPUs (AMD EPYC).", "r²SCAN single point, 2 runs (20 atoms): 13 s (16 k-points) and 14 s (72 k-points) on 4 vCPUs (AMD EPYC).", "r²SCAN single point with band energies, 2 runs (20 atoms, 16 k-points): 9 s (bands at 19 k-points) and 10 s (bands at 58 k-points) on 16 vCPUs (AMD EPYC).", "r²SCAN+SOC single point with band energies (20 atoms, 16 k-points, with a search for the band edges over many further k-points): 16 s on 16 vCPUs (AMD EPYC).", "Together these used 18 vCPU-minutes.", "Of these, the runs added for a study of the band edges with spin–orbit coupling (methods run: r²SCAN, r²SCAN+SOC) used 11 vCPU-minutes.", "A calculation may also rest on runs that weren't added for it."]}}